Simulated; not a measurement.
{"material": "amorphous Si₄₁B₂₃Ca₁₉Al₁₇ oxide", "nominal_atomic_percent": {"Al": 6.51, "B": 8.81, "Ca": 7.28, "O": 61.69, "Si": 15.71}, "how_its_cells_were_made": "The learned potential PET-MAD-S 1.6 cooled 6 melts of about 102 atoms (starting temperature 3900 to 4400 K) at 110 to 120 K/ps, with its pressure corrected to DFT's, to 45% of their starting temperature, and then to 300 K in a few ps. VASP, in r²SCAN+rVV10 without spin, then relaxed each glass's atoms and volume at 0 K. Springs kept the hot anions from pairing. So fast a quench leaves more disorder than a real glass has, and the composition may really crystallise or unmix.", "caution": "Some of these results are doubtful; see the notes after them.", "cell": "Number 5 of 6. One cell's values scatter about the glass's.", "atoms_in_the_cell": {"Al": 7, "B": 9, "Ca": 7, "O": 63, "Si": 16}, "structure": {"method": "A learned potential's quench, last relaxed in r²SCAN+rVV10 by our DFT code.", "cubic_cell_side_angstrom": 11.14, "positions_angstrom": {"Al": [[3.48, 6.28, 5.46], [2.13, 8.81, 8.62], [4.93, 9.41, 9.25], [8.76, 2.82, 9.79], [9.89, 7.04, 4.16], [4.0, 2.69, 5.92], [6.85, 7.05, 4.57]], "B": [[10.67, 10.06, 4.56], [7.12, 5.02, 10.23], [1.53, 10.11, 2.7], [4.7, 6.41, 2.95], [6.1, 10.85, 2.54], [6.76, 6.26, 8.27], [8.89, 0.15, 8.66], [2.22, 2.8, 1.82], [10.4, 4.29, 3.86]], "Ca": [[6.32, 0.83, 7.35], [3.59, 10.87, 1.02], [3.48, 5.92, 8.53], [10.73, 6.08, 9.83], [1.95, 10.94, 5.36], [7.95, 3.68, 4.82], [9.18, 8.92, 6.63]], "O": [[2.67, 9.94, 7.36], [2.0, 5.98, 6.3], [8.44, 7.61, 4.87], [8.36, 1.33, 8.72], [4.02, 4.35, 10.79], [1.41, 9.65, 9.95], [1.44, 2.32, 2.79], [6.77, 10.7, 3.68], [2.33, 2.25, 5.31], [3.74, 6.76, 3.85], [4.65, 2.49, 4.13], [6.3, 5.5, 0.07], [6.81, 7.44, 7.59], [7.58, 5.99, 9.3], [3.34, 3.33, 7.61], [8.43, 1.4, 4.3], [11.0, 10.13, 5.84], [1.97, 1.1, 8.09], [0.68, 3.25, 7.43], [5.77, 5.31, 7.95], [11.01, 7.4, 5.49], [3.67, 8.18, 9.28], [1.42, 9.83, 1.33], [10.71, 5.62, 7.42], [9.75, 3.24, 3.19], [9.61, 5.33, 4.07], [6.28, 9.36, 10.33], [9.42, 6.04, 0.42], [4.25, 5.83, 1.76], [9.33, 3.49, 6.43], [9.32, 2.03, 0.05], [5.45, 0.87, 2.16], [9.34, 10.13, 4.14], [9.91, 0.76, 2.22], [4.26, 7.27, 6.74], [6.04, 6.54, 3.12], [5.96, 3.03, 6.43], [0.96, 7.66, 7.99], [3.42, 2.12, 1.62], [10.55, 10.86, 11.11], [5.5, 9.6, 7.59], [4.26, 4.7, 5.73], [5.98, 8.41, 5.23], [11.09, 1.49, 4.55], [1.96, 2.94, 9.83], [5.55, 3.53, 1.78], [1.79, 5.53, 10.04], [10.7, 8.22, 0.08], [1.83, 3.86, 1.09], [0.52, 4.13, 4.39], [8.14, 8.36, 0.91], [10.12, 7.61, 2.56], [9.91, 3.88, 9.05], [5.93, 9.81, 1.65], [9.26, 10.11, 8.6], [2.71, 10.6, 3.12], [7.98, 10.95, 0.58], [6.77, 5.47, 5.53], [4.16, 0.91, 6.7], [4.16, 11.06, 9.3], [7.32, 3.7, 10.05], [0.49, 9.91, 3.57], [7.76, 10.77, 6.18]], "Si": [[5.57, 8.23, 6.74], [9.41, 0.59, 0.68], [2.37, 4.22, 10.73], [5.73, 4.64, 6.43], [3.31, 0.2, 7.92], [5.07, 4.79, 0.84], [1.99, 2.72, 8.21], [9.53, 7.47, 1.07], [7.14, 9.54, 0.52], [1.14, 2.62, 4.35], [4.79, 2.32, 2.57], [10.38, 3.99, 7.5], [8.04, 10.97, 4.64], [0.62, 6.68, 6.72], [9.84, 1.66, 3.52], [0.41, 9.6, 0.03]]}}, "density": {"method": "The volume that VASP's r²SCAN+rVV10 gave after the learned potential's quench.", "known_error": "It was 4% from the measured density (root mean square) in 45 oxide glasses and dense films.", "g_per_cm3": 2.43}, "thermal_conductivity": {"method": "Calculated by the harmonic theory of Allen and Feldman, in r²SCAN+rVV10 without spin, by our plane-wave PAW DFT code. That relaxed the cell's atoms again at its volume, to 0.003 eV/Å, and found its force constants by perturbation theory, at 500 eV and Γ. They were interpolated to 4×4×4 wavevectors, with the long-ranged forces of the Born charges. A mode's diffusivity sums its couplings to the others by the heat flux, and we gave that sum's delta function a Gaussian's standard deviation of 1.4 meV, which is four spacings of the lower half of the modes. The modes have Bose–Einstein statistics, and the structure is frozen at every temperature. Anharmonicity, the long free paths of sound waves, any electrons' heat and a film's interfaces are left out.", "known_error": "It usually reads low, and it failed its check on films. For about 55 bulk oxide glasses at room temperature, it gave a median 0.8 of the measured value, and 0.65 to 1.1 for eight in ten. About a quarter of those were measured as diffusivities, which we multiplied by our own heat capacities. For 19 oxide and nitride films the median was 0.8 too, but that range was 0.5 to 1.6, and it predicted the changes between one laboratory's films no better than assuming none. In–Zn and In–Ga–Zn oxides read 0.45 to 0.75, and no oxide of Hf or Zr could be checked. Other temperatures are nearly unchecked, and the cold values can be much lower still, as Si₃N₄'s was at 100 K.", "cautions": ["Some of these results are doubtful; see the notes after them."], "at_300_k_w_per_m_k": 0.749, "along_x_y_and_z_at_300_k_w_per_m_k": [0.775, 0.673, 0.801], "by_temperature_w_per_m_k": {"100 K": 0.395, "150 K": 0.536, "200 K": 0.632, "250 K": 0.7, "300 K": 0.749, "400 K": 0.815, "500 K": 0.855, "600 K": 0.881}, "notes_on_the_results": {"cautions": ["In this cell, some interpolated modes away from Γ are imaginary, and are left out."]}}, "dielectric_response": {"method": "Perturbation theory in r²SCAN+rVV10 by our DFT code, on a shifted 2×2×2 mesh, with the ions' part from the harmonic modes at Γ. One soft mode can dominate that part in a cell.", "known_error": "These weren't themselves checked against measurements. In 356 oxide cells both constants were a median 2% above those of a method in VASP, whose static constant erred by about 25% against measured oxides. That one was 1.6 to 1.8 times too high for five of nine films with much La or Zr, and only 0.4 to 0.6 of the four highest measured constants, those of Nb₂O₅, SrTa₂O₆, LaLuO₃ and a bismuth borate.", "electronic_dielectric_constant": 2.39, "static_dielectric_constant": 7.18, "mean_born_charges_e": {"Al": 2.7, "B": 2.11, "Ca": 2.35, "O": -1.66, "Si": 3.12}}, "notes_on_the_results": {"caution": ["In this cell, as last relaxed in r²SCAN+rVV10 by our DFT code, boron has only two neighbours within 2 Å at 1 of 9 sites. The learned potential's fast quench often leaves such atoms, which a real glass needn't have. In r²SCAN+rVV10, cells with them typically have a harmonic mode at 1,800 to 2,100 cm⁻¹, which cells without them lack."]}, "run_times": ["r²SCAN+rVV10 relaxation, perturbation theory with a field and Allen–Feldman sums in our DFT code (102 atoms): 399 s on 16 vCPUs (AMD EPYC)."]}